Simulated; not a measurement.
{"formula": "Mg2FeF6", "space_group": "P4_2/mnm", "property": "lattice thermal conductivity", "of": {"temperature_K": 600}, "method": {"name": "the phonons' Boltzmann equation with three-phonon, four-phonon and isotope scattering but none by spins, and wave-like tunnelling between branches, on forces from r²SCAN+U", "program": "The DFT code, phono3py 4.13 and FourPhonon 1.3, with our own scripts for the force constants", "known_error": "In our test of r²SCAN near 300 K on 7 crystals with such strongly damped phonons, it was typically a factor of 1.4 from the measured value, and mostly too low. None of those was a metal or a magnet, or held hydrogen."}, "notes": ["The crystal is taken as perfectly ordered, and any mixing of its elements on one kind of site, as in a solid solution, would usually lower the conductivity, and greatly if their masses differ widely.", "The conductivity is a mean over directions, for the perfect lattice as it is at 0 K, whether or not that survives to this temperature.", "The force constants were fitted to the forces in 66 randomly displaced supercells, with Born charges found by perturbation theory with PBEsol+U, on the crystal as relaxed in that, with a U of 3.5 eV on Fe.", "The forces are those of the ferromagnetic state that was calculated, at 0 K. Heat that the spins carry is left out, and so is their scattering of phonons. That scattering would lower the lattice's part, above all where the spins are disordered. In our test at 300 K, MnF₂, MnO and MnTe, and NiO and Fe₂O₃ with a U, came out at 0.7 to 1.4 times their measured conductivities, but Cr₂O₃ at 3.4 times.", "The strongest bonds set the cubic forces' share, which says little of a loosely held atom.", "The carriers' medians are weighted by the heat that each mode carries, and that of the free path needn't be the product of the other two. These medians follow whichever modes still carry the heat, so more scattering can raise them.", "Branches are counted from the lowest at each wavevector.", "The phonons' mesh has 405 wavevectors, and a listed mode's share of the heat is that of all its equivalent wavevectors together. The modes nearest Γ also stand for the longer waves that the mesh misses, so their shares, and those of the lowest frequencies, depend on the mesh. The four-phonon rates are sampled at random, so the lifetime and share of a mode that is scattered mostly that way can be far off.", "Tunnelling between branches is in the conductivity, and is left out of the shares of the heat and of the medians.", "An element's sites are numbered in the order in which the structure lists them.", "The heat capacity and the diffusivity too are the vibrations' alone.", "Wavevectors q are in the reciprocal axes of the conventional cell.", "The remaining notes are on the crystal's structure and ground state.", "In our tests on five chlorides and bromides, the gap in r²SCAN with a U was up to 1.5 eV too narrow. We have tested no fluoride, whose gap may be several eV too narrow.", "r²SCAN+U can choose the wrong magnetic order, or give one to a crystal that really has none."], "caution": "Some of these results are doubtful; see the notes after them.", "structure": {"cell": {"a": 4.662, "c": 9.37}, "sites": [["Mg", "4e", 0, 0, 0.3323], ["Fe", "2a", 0, 0, 0], ["F", "4f", 0.3075, 0.3075, 0], ["F", "8j", 0.2988, 0.2988, 0.326]], "relaxed_in": "r²SCAN+U (U = 2.5 eV on Fe)", "starting_structure": "a calculated one from the Alexandria database"}, "values": {"conductivity_W_per_m_K": 5.0, "conductivity_by_axis_W_per_m_K": {"a": 4.8, "b": 4.8, "c": 5.5}, "isotopically_pure_conductivity_W_per_m_K": 5.0, "conductivity_in_100_nm_grains_W_per_m_K": 4.4, "conductivity_by_axis_within_one_100_nm_grain_W_per_m_K": {"a": 4.2, "b": 4.2, "c": 4.8}, "frequency_below_which_heat_is_carried_in_100_nm_grains_cm-1": {"50%": 108, "90%": 275}, "percent_of_heat_by_the_lowest_three_branches_in_100_nm_grains": 49, "lattice_thermal_diffusivity_mm2_per_s": 1.4, "isochoric_heat_capacity_MJ_per_m3_K": 3.48, "heat_carriers": {"median_free_path_nm": 8.4, "median_speed_km_per_s": 3.2, "median_lifetime_ps": 2.3, "percent_of_heat_capacity_that_carries_half_the_heat": 2.0}, "frequency_below_which_heat_is_carried_cm-1": {"50%": 101, "90%": 260}, "percent_of_heat_by_frequency_cm-1": {"0 to 50": 17, "50 to 100": 32, "100 to 150": 22, "150 to 200": 8, "200 to 250": 9, "250 to 300": 4, "300 to 350": 3, "over 350": 5}, "percent_of_heat_by_branch": {"1": 26, "2": 15, "3": 14, "4": 5, "5": 3, "6": 3, "7 to 54": 35}, "modes_that_carry_the_most_heat": [{"branch": 3, "at": "q = (1/9, 0, 1/5)", "equivalent_wavevectors": 8, "frequency_cm-1": 71, "speed_km_per_s": 6.5, "lifetime_ps": 5.1, "percent_of_heat": 3.4}, {"branch": 3, "at": "q = (1/9, 0, 0)", "equivalent_wavevectors": 4, "frequency_cm-1": 49, "speed_km_per_s": 6.0, "lifetime_ps": 9.3, "percent_of_heat": 3.3}, {"branch": 1, "at": "q = (1/9, 0, 1/5)", "equivalent_wavevectors": 8, "frequency_cm-1": 36, "speed_km_per_s": 3.4, "lifetime_ps": 16, "percent_of_heat": 2.9}, {"branch": 3, "at": "q = (0, 0, 1/5)", "equivalent_wavevectors": 2, "frequency_cm-1": 52, "speed_km_per_s": 7.2, "lifetime_ps": 11, "percent_of_heat": 2.4}, {"branch": 1, "at": "q = (1/9, 0, 0)", "equivalent_wavevectors": 4, "frequency_cm-1": 28, "speed_km_per_s": 3.5, "lifetime_ps": 18, "percent_of_heat": 2.1}, {"branch": 1, "at": "q = (2/9, 1/9, 1/5)", "equivalent_wavevectors": 16, "frequency_cm-1": 59, "speed_km_per_s": 3.8, "lifetime_ps": 5.0, "percent_of_heat": 1.7}, {"branch": 1, "at": "q = (2/9, 1/9, 0)", "equivalent_wavevectors": 8, "frequency_cm-1": 58, "speed_km_per_s": 5.4, "lifetime_ps": 4.8, "percent_of_heat": 1.7}, {"branch": 2, "at": "q = (1/9, 0, 1/5)", "equivalent_wavevectors": 8, "frequency_cm-1": 47, "speed_km_per_s": 4.5, "lifetime_ps": 5.1, "percent_of_heat": 1.6}], "heat_capacity_weighted_anharmonic_linewidth_percent_of_frequency": 4.1, "cubic_forces_at_classical_thermal_displacements_percent_of_harmonic": 29, "four_phonon_percent_of_heat_carrying_phonons_scattering": 17, "tunnelling_percent_of_conductivity": 19}, "ground_state": {"method": "r²SCAN+U", "program": "dft", "energy_above_hull_meV_per_atom": 6, "magnetic_order": "ferromagnetic", "kind_of_order_is_decided_in_this_method": false}, "notes_on_the_results": {"notes": ["The conductivity would be 18% higher without four-phonon scattering, and unchanged in the relaxation-time approximation.", "Our own correction for the longest sound waves, which phono3py's mesh samples poorly, gives 8% of the conductivity.", "The grains' walls are taken to scatter every phonon. The conductivity in grains includes 0.96 W/(m K) of tunnelling, which was calculated again with the walls' scattering added to the modes' widths. The values by axis within one grain include tunnelling.", "Tunnelling isn't calculated again for the mean values without four-phonon scattering and with one isotope of each element, but is held at 0.95 W/(m K).", "By the fitted force constants, the lowest optical mode at Γ is 73 cm⁻¹, moving the atoms mostly perpendicular to c, with 100% of its kinetic energy on F (72% on F2 and 28% on F1); and the lowest mode of the waves that double the cell, at Z, is 59 cm⁻¹, moving the atoms mostly perpendicular to c, with 52% of its kinetic energy on F (37% on F2 and 14% on F1), 27% on Fe and 21% on Mg. A mode can be low because its atoms are heavy, so these shares needn't show which atom is held most loosely.", "At 600 K its phonons are strongly damped. Heat then also shifts their frequencies, which is left out, and can change the value by a third or more.", "A separate calculation of its harmonic spectrum, by frozen waves, found no imaginary mode at its own wavevectors.", "The remaining notes are on the crystal's structure and ground state.", "The magnetic order is undecided, since the lowest states are too close to rank with confidence."]}, "run_times": {"this_property": ["Drawing of randomly displaced supercells: 2 s on 4 vCPUs (Intel Xeon).", "r²SCAN+U single point, 70 runs (spin-polarised): from 21 s (54 atoms, 6 k-points) to 5.9 min (90 atoms, 2×2×2 k-mesh) on 16 vCPUs (AMD EPYC), summing to 58 min.", "PBEsol+U single point, 5 runs (18 atoms, spin-polarised): from 8 s (75 k-points) to 15 s (192 k-points) on 4 vCPUs (AMD EPYC), summing to 48 s.", "PBEsol+U search for the lowest filling of the orbitals, 2 runs (18 atoms, spin-polarised, light settings): 5 s (18 k-points) and 25 s (16 k-points) on 4 vCPUs (AMD EPYC).", "PBEsol+U relaxation (18 atoms, 75 k-points, spin-polarised, 5 steps): 15 s on 4 vCPUs (AMD EPYC).", "PBEsol+U single point with band energies (18 atoms, 192 k-points, bands at 60 k-points, spin-polarised): 11 s on 16 vCPUs (AMD EPYC).", "PBEsol+U single point with band energies (18 atoms, 192 k-points, bands at 17 k-points, spin-polarised): 18 s on 4 vCPUs (AMD EPYC).", "PBEsol+U DFPT permittivity and Born charges with their ground state (18 atoms, 75 k-points, further k-points of its own for the field's response, spin-polarised): 46 s on 16 vCPUs (AMD EPYC).", "phono3py and FourPhonon, phonon Boltzmann transport with three-phonon scattering and randomly sampled four-phonon processes, after a fit of force constants to given forces (18 atoms, 405 three-phonon q-points): 2.6 min on 16 vCPUs (AMD EPYC).", "Together these used 17 vCPU-hours."]}}